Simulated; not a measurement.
{"material": "amorphous La₇₃Hf₂₇ oxide", "nominal_atomic_percent": {"Hf": 10.25, "La": 27.7, "O": 62.05}, "how_its_cells_were_made": "The learned potential PET-MAD-S 1.6 cooled 6 melts of about 101 atoms (starting temperature 4000 to 4500 K) at 89 to 99 K/ps, with its pressure corrected to DFT's, to 45% of their starting temperature, and then to 300 K in a few ps. VASP, in r²SCAN+rVV10 without spin, then relaxed each glass's atoms and volume at 0 K. Springs kept the hot anions from pairing. So fast a quench leaves more disorder than a real glass has, and the composition may really crystallise or unmix.", "cells": 6, "density": {"method": "The volume that VASP's r²SCAN+rVV10 gave after the learned potential's quench.", "known_error": "It was 4% from the measured density (root mean square) in 45 oxide glasses and dense films.", "g_per_cm3": 6.96}, "thermal_conductivity": {"method": "Calculated by the harmonic theory of Allen and Feldman, in r²SCAN+rVV10 without spin, by our plane-wave PAW DFT code. That relaxed each cell's atoms again at its volume, to 0.003 eV/Å, and found its force constants by perturbation theory, at 500 eV and Γ. They were interpolated to 4×4×4 wavevectors, with the long-ranged forces of the Born charges. A mode's diffusivity sums its couplings to the others by the heat flux, and we gave that sum's delta function a Gaussian's standard deviation of 0.82 to 0.86 meV, which is four spacings of the lower half of the modes. The modes have Bose–Einstein statistics, and the structure is frozen at every temperature. Anharmonicity, the long free paths of sound waves, any electrons' heat and a film's interfaces are left out.", "known_error": "It usually reads low, and it failed its check on films. For about 55 bulk oxide glasses at room temperature, it gave a median 0.8 of the measured value, and 0.65 to 1.1 for eight in ten. About a quarter of those were measured as diffusivities, which we multiplied by our own heat capacities. For 19 oxide and nitride films the median was 0.8 too, but that range was 0.5 to 1.6, and it predicted the changes between one laboratory's films no better than assuming none. In–Zn and In–Ga–Zn oxides read 0.45 to 0.75, and no oxide of Hf or Zr could be checked. Other temperatures are nearly unchecked, and the cold values can be much lower still, as Si₃N₄'s was at 100 K.", "numerical_tests": "In tests on three to fourteen oxide cells each, other k-points, a higher cutoff or HSE06 moved the value at 300 K by under 2%. Twice the atoms moved Al₂O₃'s by 2%, and SiO₂'s by −1 ± 8%. VASP's force constants, with our own sum, agreed within 3% in two cells.", "cautions": ["Some of these results are doubtful; see the notes after them."], "at_300_k_w_per_m_k": 0.731, "its_standard_error_over_the_cells": 0.01, "by_cell_at_300_k_w_per_m_k": {"1": 0.763, "2": 0.729, "3": 0.697, "4": 0.71, "5": 0.725, "6": 0.761}, "thermal_diffusivity_at_300_k_mm2_per_s": 0.337, "by_temperature_w_per_m_k": {"100 K": 0.421, "150 K": 0.551, "200 K": 0.637, "250 K": 0.693, "300 K": 0.731, "400 K": 0.775, "500 K": 0.798, "600 K": 0.812}, "notes_on_the_results": {"cautions": ["In cell 5, the Bragg reflections are near or over our limit for a glass, so there may be some crystalline order.", "In cell 4, some interpolated modes away from Γ are imaginary, and are left out."]}}, "minimum_thermal_conductivity": {"method": "Cahill and Pohl's formula, for comparison, with the speeds of sound from Voigt's averages of VASP's r²SCAN+rVV10 elastic constants. For those a learned potential proposed how the ions follow a strain.", "known_error": "For about 75 oxides and nitrides, the value at 300 K was a median 1.0 times the measured one, and 0.7 to 1.6 for eight in ten. Such cells' Young's moduli average about a fifth under the measured ones, so the speeds are probably a tenth low.", "longitudinal_and_transverse_speeds_km_per_s": [4.41, 2.22], "at_300_k_w_per_m_k": 0.72, "at_high_temperature_w_per_m_k": 0.78}, "thermodynamics": {"method": "Our harmonic sums over the same r²SCAN+rVV10 modes of our DFT code, at constant volume.", "known_error": "They weren't checked against measurements. They leave out anharmonicity, expansion, the glass transition and the configurational entropy.", "heat_capacity_j_per_g_k": {"100 K": 0.156, "150 K": 0.219, "200 K": 0.262, "250 K": 0.292, "300 K": 0.311, "400 K": 0.335, "500 K": 0.348, "600 K": 0.355}, "vibrational_entropy_at_300_k_j_per_k_and_mole_of_atoms": 25.3, "zero_point_energy_mev_per_atom": 52.9}, "vibrations": {"method": "Our sums over the same harmonic r²SCAN+rVV10 modes and Allen–Feldman diffusivities of our DFT code, with the cells pooled. A participation ratio is 1 where all atoms share a mode's energy equally.", "known_error": "They weren't checked against measurements. In four cells of various glasses, VASP's wavenumbers agreed within about 5 cm⁻¹ (root mean square). So small a cell describes the lowest band poorly, and overstates a localised mode's participation ratio.", "columns": ["per cent of the modes", "their mean diffusivity in mm²/s", "per cent of the conductivity at 300 K", "their mean participation ratio at Γ", "per cent of the infrared intensity at Γ, by the Born charges of every cell"], "by_wavenumber_per_cm": {"0 to 50": [3.3, 0.704, 8.2, 0.22, 0.4], "50 to 100": [12.1, 0.463, 19.7, 0.28, 1.8], "100 to 150": [12.8, 0.392, 17.4, 0.31, 4.5], "150 to 200": [11.0, 0.299, 11.0, 0.37, 7.9], "200 to 250": [9.5, 0.233, 7.1, 0.37, 14.9], "250 to 300": [9.3, 0.277, 8.0, 0.34, 23.9], "300 to 350": [8.8, 0.309, 7.9, 0.33, 18.0], "350 to 400": [7.5, 0.301, 6.2, 0.32, 10.6], "400 to 450": [6.0, 0.275, 4.2, 0.28, 5.0], "450 to 500": [5.7, 0.277, 3.7, 0.28, 4.2], "500 to 550": [5.0, 0.299, 3.2, 0.28, 4.0], "550 to 600": [3.7, 0.299, 2.2, 0.23, 2.6], "600 to 650": [2.3, 0.224, 0.9, 0.17, 1.2], "650 to 700": [1.8, 0.05, 0.1, 0.09, 0.5], "700 to 750": [1.1, 0.015, 0.0, 0.05, 0.4], "750 to 800": [0.1, 0.004, 0.0, 0.04, 0.1]}}, "dielectric_response": {"method": "Perturbation theory in r²SCAN+rVV10 by our DFT code, on a shifted 2×2×2 mesh, with the ions' part from the harmonic modes at Γ. One soft mode can dominate that part in a cell, so these are medians over every cell.", "known_error": "These weren't themselves checked against measurements. In 356 oxide cells both constants were a median 2% above those of a method in VASP, whose static constant erred by about 25% against measured oxides. That one was 1.6 to 1.8 times too high for five of nine films with much La or Zr, and only 0.4 to 0.6 of the four highest measured constants, those of Nb₂O₅, SrTa₂O₆, LaLuO₃ and a bismuth borate.", "electronic_dielectric_constant": 4.23, "static_dielectric_constant": 24.0, "mean_born_charges_e": {"Hf": 4.68, "La": 4.1, "O": -2.6}}, "run_times": ["r²SCAN+rVV10 relaxation, perturbation theory with a field and Allen–Feldman sums in our DFT code, 6 runs (100 to 103 atoms): 796 to 1,113 s each on 16 vCPUs (AMD EPYC)."]}